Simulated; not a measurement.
{"formula": "LuVO4", "space_group": "I4_1/amd", "property": "a first look at the phonon spectrum and its stability", "method": {"name": "harmonic phonons in a learned potential, starting from the crystal as relaxed in r²SCAN", "program": "the learned potential PET-OMat", "settings": {"potential": "PET-OMat"}, "run_in": "PET-OMat", "by_quantity": ["standard entropy: PET-OMat, harmonic, on a structure that the potential relaxed and DFT didn't, at 298 K", "heat capacity: PET-OMat, harmonic, at constant volume, on a structure that the potential relaxed and DFT didn't, at 298 K", "highest phonon at Γ without LO–TO splitting: PET-OMat, harmonic, on a structure that the potential relaxed and DFT didn't"], "in_general": "The potential, and not DFT, relaxes the crystal. Force constants come from moving each atom in a supercell. A potential has no electric fields or spins, so the LO–TO splitting is missing. In PET-MAD, 14 of 217 non-magnetic crystals known at room temperature have imaginary modes, and nine in ten of the stable ones' entropies lie within 8% of measured ones (CRC Handbook; Robie and Hemingway, 1995). The potential gives the forces, and no DFT is run. Our own scripts relax the crystal, and find the force constants and frequencies at the calculated wavevectors. phonopy interpolates, and the scripts sum over its modes."}, "notes": ["Dispersion: every mode's frequency in cm⁻¹ along three lines from Γ, in the reciprocal axes of the conventional cell, up to the wave that doubles the primitive cell. A point with * is interpolated."], "caution": "Some of these results are doubtful; see the notes after them.", "values": {"has_no_imaginary_phonon_by_a_learned_potential": true, "lowest_optical_phonon_at_Γ_(negative_if_imaginary)_by_a_learned_potential_in_cm⁻¹": 99, "highest_phonon_at_Γ_without_the_LO_shift_by_a_learned_potential_in_cm⁻¹": 879, "lowest_phonon_among_the_waves_that_double_the_cell_(negative_if_imaginary)_by_a_learned_potential_in_cm⁻¹": 58, "most_imaginary_phonon_(negative_or_0_if_there_is_none)_by_a_learned_potential_in_cm⁻¹": 0, "top_of_the_phonon_spectrum_by_a_learned_potential_in_cm⁻¹": 947, "mean_phonon_frequency_by_a_learned_potential_in_cm⁻¹": 368, "ratio_of_the_lowest_phonon_gap's_upper_edge_to_its_lower_(1_if_there_is_no_gap)_by_a_learned_potential": 1.55, "zero-point_energy_by_a_learned_potential_in_meV_per_atom": 68.4, "vibrational_entropy_at_298_K_by_a_learned_potential_in_J/(K·mol_of_atoms)": 21.4, "harmonic_heat_capacity_at_298_K_by_a_learned_potential_in_J/(K·mol_of_atoms)": 18.8}, "structure": {"origin_choice": 2, "cell": {"a": 7.016, "c": 6.215}, "sites": [["Lu", "4a", 0, 0.75, 0.125], ["V", "4b", 0, 0.25, 0.375], ["O", "16h", 0, 0.0631, 0.1996]], "relaxed_in": "r²SCAN", "starting_structure": "a measured one from the Crystallography Open Database"}, "notes_on_the_results": {"notes": ["Harmonic phonons in the learned potential PET-OMat, which learned PBE, from moving each atom in a supercell at least 11 Å across. The potential itself relaxed the crystal, to 13.05 Å³ per atom, and every value here is for that structure, which DFT didn't relax. The potential has no electric fields, so a polar insulator's LO–TO splitting is missing, and the top of its spectrum may be too low. PET-OMat learned the oxides and fluorides of V with a Hubbard U.", "Stability: no mode is imaginary at the wavevectors that were calculated. Between them the interpolation dips to 38i cm⁻¹ in a few modes, which is probably its own error.", "At Γ the optical modes are at 99 (×2), 105, 119, 159 (×2), 169, 172 (×2), 184, 224 (×2), 228 (×2), 247, 257, 295 (×2), 344, 355, 379 (×2), 418, 435, 463, 771 (×2), 812, 826, 831 (×2), 864 and 879 cm⁻¹. The whole spectrum's top is 947 cm⁻¹.", "On the zone's boundary, where a wave doubles the cell, the lowest mode at each point is 58 cm⁻¹ at q = (0, 0, 1), 69 cm⁻¹ at q = (1/2, 0, 1/2) and 72 cm⁻¹ at q = (1/2, 1/2, 0). The softest has 68% of its kinetic energy on Lu, 16% on V and 15% on O, and moves the atoms mostly perpendicular to c. Lu moves furthest. Here q is in the reciprocal axes of the conventional cell.", "Branches, with each element's share of their kinetic energy: 28 from 0 to 495 cm⁻¹ (64% O, 21% Lu, 15% V); 8 from 765 to 947 cm⁻¹ (78% O, 22% V). The gap between them is 270 cm⁻¹ wide, and the frequency of its upper edge is 1.55 times that of its lower edge.", "The mean frequency is 368 cm⁻¹. By element it is 117 for Lu, 413 for V and 419 for O. At 298 K the root-mean-square displacement along one axis, averaged over all directions, is 0.087 Å for Lu, 0.085 Å for V and 0.108 Å for O. No displacement here counts as a value, and each may be far off, since they rest on the longest waves, which the interpolation makes too soft.", "The zero-point energy is 68.4 meV per atom, and the vibrational free energy, with it, is 37 meV per atom at 298 K, −55 at 600 K and −231 at 1000 K. At 298 K the entropy is 21.4 and the heat capacity at constant volume 18.8 J/(K·mol of atoms), which is 76% of 3R. These leave out anharmonicity, thermal expansion and any part of the electrons or spins.", "Along (ζ, 0, 0), ζ = 0: 0 (×3), 99 (×2), 105, 119, 159 (×2), 169, 172 (×2), 184, 224 (×2), 228 (×2), 247, 257, 295 (×2), 344, 355, 379 (×2), 418, 435, 463, 771 (×2), 812, 826, 831 (×2), 864, 879; ζ = 1/2*: 24i, 47, 89, 99, 115, 120, 152, 156, 165, 176, 185, 186, 195, 224, 228, 234, 239, 256, 260, 285, 314, 322, 325, 373, 387, 418, 427, 461, 775, 801, 819, 838, 841, 859, 884, 892; ζ = 1: 58 (×2), 91 (×2), 101 (×2), 156 (×2), 198 (×2), 200 (×2), 216 (×2), 232 (×2), 241 (×2), 273 (×2), 275 (×2), 365 (×2), 389 (×2), 458 (×2), 765 (×2), 839 (×2), 864 (×2), 895 (×2).", "Along (ζ, ζ, 0), ζ = 0: as above; ζ = 1/4*: 35i, 66, 82, 97, 103, 118, 136, 155, 173, 174, 176, 184, 184, 212, 232, 234, 239, 259, 266, 287, 300, 327, 354, 363, 377, 425, 429, 461, 775, 810, 820, 823, 835, 839, 882, 889; ζ = 1/2: 72 (×2), 105 (×2), 127 (×2), 161 (×2), 173 (×2), 190 (×2), 191 (×2), 238 (×2), 245 (×2), 291 (×2), 320 (×2), 323 (×2), 410 (×2), 443 (×2), 795 (×2), 828 (×2), 859 (×2), 898 (×2).", "Along (0, 0, ζ), ζ = 0: as above; ζ = 1/2*: 63 (×2), 72 (×2), 112, 134 (×2), 136, 149, 182, 183 (×2), 205, 225 (×2), 258, 261, 283 (×2), 304 (×2), 315, 339 (×2), 355, 403, 434, 495, 776 (×2), 806, 817 (×2), 857, 858, 942; ζ = 1: 58 (×2), 91 (×2), 101 (×2), 156 (×2), 198 (×2), 200 (×2), 216 (×2), 232 (×2), 241 (×2), 273 (×2), 275 (×2), 365 (×2), 389 (×2), 458 (×2), 765 (×2), 839 (×2), 864 (×2), 895 (×2)."], "on_the_method": {"caveats": ["Stability: no mode is imaginary at the wavevectors that were calculated. Between them the interpolation dips to 38i cm⁻¹ in a few modes, which is probably its own error."]}}, "run_times": {"this_calculation": ["The learned potential PET-OMat, relaxation, and finite-displacement phonons in a supercell (96 atoms, 72 displacements): 33 s on 4 vCPUs (AMD EPYC).", "phonopy, phonon spectrum and thermal properties from given force constants (12 atoms): 2 s on 4 vCPUs (AMD EPYC).", "phonopy, phonon dispersion from given force constants (12 atoms): 1 s on 4 vCPUs (AMD EPYC).", "Together these used 2.4 vCPU-minutes."]}}